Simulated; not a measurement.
{"formula": "VO(TeO3)", "space_group": "P2_1/c", "property": "refractive index and optical absorption", "method": {"name": "r²SCAN+U by independent particles, moved to HSE06's gap, without excitons, local fields, phonons or spin–orbit coupling", "program": "dft", "known_error": "We have no test on magnets, and in our tests on 54 other crystals with direct gaps over 1.2 eV, it missed the refractive index measured below the gap by 3% on average."}, "notes": ["In a magnet one shift for all transitions is crude, and those within an ion's own shell, which colour many such crystals, are missing. If p, d or f levels of Te form a band edge, spin–orbit coupling mixes them, which can brighten a weak or forbidden transition, though not one that parity forbids, and can shrink the spread between polarisations.", "The onsets share the error of HSE06's gap. In our tests on seven magnetic oxides of Ti or V, HSE06's gap was 0.9 to 2.2 eV wider than the measured one.", "The remaining notes are on the crystal's structure and ground state.", "r²SCAN+U can choose the wrong magnetic order, or give one to a crystal that really has none.", "A U can give moments to a compound with one d electron that really has none, as it does the metal SrVO₃, and VO₂, whose ions really pair."], "values": {"refractive_index_at_long_wavelengths": 2.24, "electronic_permittivity": 5.0, "refractive_index_at_589_nm": 2.34, "refractive_index_at_589_nm_by_polarisation": {"at 31° from a": 2.28, "along b": 2.32, "at 15° from c": 2.42}, "birefringence_at_long_wavelengths": 0.119, "birefringence_at_589_nm": 0.145, "abbe_number": null, "onset_of_direct_absorption_at_1_per_μm_eV": 2.79, "onset_above_band_gap_eV": 0.18, "onset_of_direct_absorption_at_10_per_μm_eV": 3.21, "direct_absorption_at_589_nm_per_μm": 0, "efficiency_of_an_ideal_solar_cell_0.5_μm_thick_by_direct_absorption_percent": 6.5}, "structure": {"cell": {"a": 5.114, "b": 4.944, "c": 12.675, "beta": 106}, "sites": [["V", "4e", 0.1182, 0.2237, 0.067], ["Te", "4e", 0.3223, 0.195, 0.3341], ["O", "4e", 0.0723, 0.0769, 0.2019], ["O", "4e", 0.126, 0.0491, 0.4304], ["O", "4e", 0.2391, 0.548, 0.5142], ["O", "4e", 0.4456, 0.1121, 0.6597]], "relaxed_in": "r²SCAN+U (U = 1 eV on V)", "starting_structure": "a calculated one from the Materials Project"}, "ground_state": {"method": "r²SCAN+U", "program": "dft", "energy_above_hull_meV_per_atom": 0, "magnetic_order": "ferromagnetic"}, "notes_on_the_results": {"notes": ["Every transition is moved up by 1.35 eV, which makes the least direct gap 2.73 eV, as in HSE06. The band gap in HSE06 is 2.61 eV, and without phonons nothing is absorbed between the two.", "The transition across r²SCAN+U's least direct gap, at Γ, is forbidden or nearly so: its Kane energy 2|p|²/m is under 0.01 eV. The first transition at that point whose mean Kane energy is 1 eV or more lies 2.27 eV higher.", "Some polarisation reaches 1 per μm at 2.76 eV, and at 3.02 eV all of them do, a spread of 0.26 eV. The first polarisation lies along c and the last at 43° from a, 64° apart.", "Up to 10 eV, the mean ε₂, smoothed, has peaks of 2.0 at 3.4 eV and 6.7 at 8.0 eV.", "The mean index rises by 0.1047 from 656 to 486 nm, for an Abbe number of 12.8, which doesn't count, since the crystal absorbs at or near those wavelengths.", "Sunlight (AM1.5G) offers 4.9 mA/cm² above the band gap of 2.61 eV, of which a film 500 nm thick on a mirror, with no reflection at its front, absorbs 3.1 by direct transitions. With only the radiative loss of a perfect absorber with that gap, a film's efficiency would be 6.5%.", "The remaining notes are on the crystal's structure and ground state.", "Another structure of this formula, a measured one (COD 1530411) in space group P2_1/c too but with its atoms arranged differently, lies 10 meV per atom above the crystal.", "The gap depends on the magnetic order: on the k-points of the final runs in r²SCAN+U, an order with opposed spins at +1.2 meV per V has a gap about 0.4 eV wider than the given order's."]}, "run_times": {"this_property": ["HSE06 single point with band energies (24 atoms, 24 k-points, bands at 3 k-points, spin-polarised): 78 s on 16 vCPUs (AMD EPYC).", "r²SCAN+U single point with independent-particle optics, 2 runs (24 atoms, 144 k-points, spin-polarised): 66 s (1 k-point for the optics, 51 empty bands) and 26 min (89 empty bands) on 16 vCPUs (AMD EPYC).", "Together these used 7.7 vCPU-hours."]}}